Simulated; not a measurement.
{"material": "amorphous Sc₂Sn₂O₇ on Si", "family": "amorphous insulators on silicon, germanium and other cubic channels", "design": {"channel": "Si", "host": "Sc", "guest": "Sn", "share": 0.5, "nitrogen": 0}, "what": "one cell of amorphous Sc₂Sn₂O₇", "formula": "Sc20Sn20O70", "method": "Quenched from the melt with the learned potential PET-MAD, which also gave the vibrations, and relaxed with its cell in r²SCAN (our DFT code). The gap with vibrations is from one snapshot, so its difference from the gap at rest is noisy. A gap is at Γ. It passes over one filled level for every 20 anions, and up to as many empty ones that are spread over fewer than ten atoms. The optical permittivity is from r²SCAN in VASP.", "check_against_measurements": {"summary": "This method failed its check, against internal photoemission from one group on 12 channels and photoemission from seven groups on silicon. Between channels, a change in the insulator's conduction edge over the channel's valence edge was 0.68 eV off (root mean square), where 0.5 was allowed and predicting no change gives 0.70. A change of insulator was 0.69 eV off for electrons, against 0.64, and 0.87 for holes, against 0.92. Without silica, both were about twice as far off as predicting no change. Against internal photoemission, the conduction edges of insulators other than silica lay 0.5 eV too low on silicon, on average, and 0.5 eV too high on germanium. Barriers for holes were 0.7 eV too high on average, and Al₂O₃'s and HfO₂'s on silicon 0.9 to 2.3 eV too high. Nine of the alloy channels weren't compared, SiGe among them. The channel's gap, which the barrier for electrons subtracts, is unchecked, as are the density, the permittivity and the bonds.", "properties": {}}, "caveats": ["By our own rule, a cell is partly crystallised if its cations' strongest Bragg peak is over half a perfect crystal's. Glassy ones have 0.15 to 0.4 of it, and some lie between.", "The hybrid's gaps of these glasses can miss those of real films by about 2 eV either way. Silica's is 9.9 eV against a measured 8.9 (Afanas'ev and Stesmans, 2000)."], "quench_ps": 15.0, "partly_crystallised": false, "density_g_cm3": 5.02, "optical_permittivity_zz": 3.997, "gap_ev": {"r2scan": 2.694, "hse06": 3.726, "dielectric_dependent_pbe0": 4.471, "dielectric_dependent_pbe0_with_vibrations": 3.968}, "cations": {"Sc": {"anions_around": 5.8, "median_bond_angstrom": 2.122}, "Sn": {"anions_around": 5.65, "median_bond_angstrom": 2.052}}, "largest_force_left_ev_angstrom": 0.023, "structure_from_learned_potential": {"lattice_angstrom": [[11.397, 0.0, 0.0], [0.0, 11.397, 0.0], [0.0, 0.0, 11.397]], "sites_fractional": [["Sn", 0.6826, 0.5242, 0.6326], ["O", 0.8135, 0.8908, 0.6985], ["O", 0.458, 0.0145, 0.9327], ["Sn", 0.8661, 0.6554, 0.0191], ["Sc", 0.1852, 0.6452, 0.5595], ["Sn", 0.1533, 0.8033, 0.7829], ["O", 0.7135, 0.2521, 0.9419], ["Sc", 0.1696, 0.9334, 0.2454], ["Sc", 0.0445, 0.1542, 0.3886], ["O", 0.0518, 0.6886, 0.6897], ["Sc", 0.7004, 0.5717, 0.2114], ["O", 0.5551, 0.885, 0.751], ["O", 0.6847, 0.6774, 0.5129], ["Sc", 0.8705, 0.2855, 0.5657], ["Sc", 0.0907, 0.1377, 0.8086], ["Sc", 0.8873, 0.3837, 0.2564], ["O", 0.2033, 0.2855, 0.7902], ["O", 0.3227, 0.2081, 0.1712], ["Sc", 0.3192, 0.4108, 0.4405], ["O", 0.5418, 0.8119, 0.0979], ["O", 0.2392, 0.4601, 0.037], ["O", 0.2208, 0.4811, 0.2967], ["O", 0.6181, 0.1871, 0.38], ["Sn", 0.2482, 0.3613, 0.1796], ["O", 0.4327, 0.4732, 0.8421], ["O", 0.913, 0.5285, 0.8936], ["Sc", 0.1244, 0.653, 0.2487], ["O", 0.0673, 0.337, 0.1564], ["O", 0.9296, 0.7925, 0.9337], ["O", 0.5879, 0.4874, 0.0624], ["O", 0.5717, 0.5493, 0.3222], ["O", 0.6875, 0.4578, 0.7991], ["O", 0.4024, 0.0193, 0.5677], ["O", 0.7074, 0.9824, 0.9497], ["Sn", 0.3816, 0.3163, 0.7858], ["Sn", 0.4964, 0.6396, 0.4487], ["O", 0.5899, 0.1793, 0.1165], ["O", 0.4039, 0.2442, 0.95], ["O", 0.8482, 0.2281, 0.1528], ["O", 0.6356, 0.9419, 0.4912], ["Sc", 0.8298, 0.3577, 0.867], ["O", 0.1092, 0.4704, 0.5951], ["O", 0.1931, 0.7242, 0.9296], ["O", 0.9856, 0.2957, 0.9457], ["Sn", 0.6699, 0.8212, 0.6247], ["Sn", 0.5822, 0.5624, 0.9021], ["O", 0.7211, 0.9703, 0.2366], ["O", 0.9037, 0.1009, 0.7967], ["Sn", 0.4621, 0.9252, 0.4375], ["O", 0.4797, 0.7796, 0.3392], ["Sc", 0.7484, 0.0803, 0.1006], ["O", 0.0623, 0.0145, 0.5003], ["O", 0.4568, 0.6943, 0.9041], ["Sc", 0.3148, 0.1029, 0.0214], ["O", 0.2575, 0.7575, 0.2238], ["O", 0.8464, 0.5446, 0.3314], ["Sn", 0.2236, 0.9844, 0.5563], ["O", 0.4377, 0.3335, 0.3418], ["O", 0.4983, 0.1844, 0.7546], ["O", 0.601, 0.6611, 0.7237], ["O", 0.8105, 0.1194, 0.5524], ["O", 0.9139, 0.0268, 0.0452], ["O", 0.2755, 0.9409, 0.391], ["Sc", 0.2835, 0.5835, 0.8959], ["O", 0.0337, 0.8225, 0.2318], ["O", 0.3214, 0.8758, 0.7821], ["O", 0.1313, 0.4997, 0.8436], ["O", 0.3272, 0.5906, 0.4672], ["O", 0.8588, 0.5812, 0.6174], ["Sc", 0.5594, 0.1599, 0.9224], ["Sn", 0.8889, 0.6528, 0.4588], ["Sn", 0.9979, 0.529, 0.7285], ["Sn", 0.7353, 0.0625, 0.4021], ["O", 0.8545, 0.8189, 0.4301], ["O", 0.0628, 0.6515, 0.42], ["Sc", 0.6806, 0.3421, 0.0935], ["Sn", 0.1667, 0.3028, 0.6159], ["O", 0.2924, 0.6383, 0.718], ["Sc", 0.931, 0.0181, 0.632], ["O", 0.7272, 0.3809, 0.5377], ["Sc", 0.4156, 0.0226, 0.7478], ["O", 0.0935, 0.0983, 0.228], ["O", 0.4754, 0.7799, 0.5624], ["O", 0.7072, 0.3811, 0.2625], ["Sc", 0.6038, 0.3777, 0.4047], ["Sn", 0.8758, 0.9471, 0.8806], ["O", 0.8992, 0.0386, 0.3413], ["Sc", 0.4835, 0.1757, 0.259], ["O", 0.146, 0.1204, 0.9773], ["O", 0.9082, 0.3747, 0.7154], ["O", 0.9347, 0.2928, 0.4005], ["O", 0.1904, 0.2628, 0.4442], ["O", 0.0242, 0.5916, 0.1041], ["O", 0.531, 0.4905, 0.5419], ["O", 0.802, 0.7268, 0.1742], ["Sn", 0.0105, 0.1726, 0.0856], ["O", 0.0491, 0.9464, 0.7803], ["O", 0.8174, 0.4788, 0.0931], ["O", 0.3394, 0.3491, 0.6125], ["Sn", 0.4071, 0.8451, 0.1886], ["Sn", 0.8701, 0.8705, 0.263], ["Sc", 0.5845, 0.8496, 0.9423], ["O", 0.6999, 0.6902, 0.9493], ["O", 0.2361, 0.0823, 0.7042], ["O", 0.4723, 0.0021, 0.2797], ["Sn", 0.4302, 0.7438, 0.7332], ["O", 0.0271, 0.1967, 0.6314], ["O", 0.2926, 0.9605, 0.1218], ["O", 0.1984, 0.82, 0.6], ["Sn", 0.0601, 0.4526, 0.9978]]}, "structure_after_r2scan": {"lattice_angstrom": [[11.356, 0.113, -0.309], [0.113, 10.976, 0.047], [-0.309, 0.047, 11.667]], "sites_fractional": [["Sn", 0.6857, 0.5174, 0.631], ["O", 0.8086, 0.8999, 0.7039], ["O", 0.463, 0.9944, 0.9435], ["Sn", 0.8702, 0.6556, 0.0196], ["Sc", 0.1755, 0.6377, 0.568], ["Sn", 0.1542, 0.8093, 0.7784], ["O", 0.7105, 0.2542, 0.9434], ["Sc", 0.1771, 0.9245, 0.236], ["Sc", 0.0413, 0.1568, 0.3739], ["O", 0.0484, 0.6897, 0.695], ["Sc", 0.6687, 0.6038, 0.1904], ["O", 0.5548, 0.8886, 0.7517], ["O", 0.6779, 0.6821, 0.5167], ["Sc", 0.8833, 0.2954, 0.5518], ["Sc", 0.0858, 0.1455, 0.8188], ["Sc", 0.876, 0.4095, 0.2575], ["O", 0.2096, 0.2835, 0.8006], ["O", 0.3308, 0.1999, 0.1603], ["Sc", 0.3156, 0.3994, 0.4492], ["O", 0.5481, 0.764, 0.1136], ["O", 0.2574, 0.4752, 0.0502], ["O", 0.2098, 0.4702, 0.3051], ["O", 0.6157, 0.1869, 0.378], ["Sn", 0.2733, 0.366, 0.1868], ["O", 0.4356, 0.4753, 0.8421], ["O", 0.9189, 0.5215, 0.9022], ["Sc", 0.125, 0.6419, 0.2645], ["O", 0.0955, 0.3323, 0.1399], ["O", 0.9302, 0.7944, 0.93], ["O", 0.582, 0.4963, 0.0527], ["O", 0.5605, 0.5554, 0.3161], ["O", 0.6892, 0.4432, 0.791], ["O", 0.3971, 0.0286, 0.5637], ["O", 0.7038, 0.9842, 0.9613], ["Sn", 0.3865, 0.3135, 0.7934], ["Sn", 0.4868, 0.6354, 0.4502], ["O", 0.6041, 0.1768, 0.1175], ["O", 0.4114, 0.2332, 0.9503], ["O", 0.8629, 0.2469, 0.1446], ["O", 0.6283, 0.9477, 0.499], ["Sc", 0.8361, 0.3073, 0.8473], ["O", 0.1031, 0.4586, 0.6087], ["O", 0.2014, 0.7381, 0.9278], ["O", 0.9978, 0.2882, 0.9364], ["Sn", 0.6643, 0.8233, 0.632], ["Sn", 0.5909, 0.5581, 0.8893], ["O", 0.7075, 0.959, 0.2433], ["O", 0.8868, 0.1185, 0.8052], ["Sn", 0.4547, 0.9323, 0.4376], ["O", 0.4819, 0.7809, 0.3477], ["Sc", 0.7663, 0.0853, 0.1254], ["O", 0.0493, 0.0223, 0.495], ["O", 0.4635, 0.7001, 0.8979], ["Sc", 0.3209, 0.0914, 0.0177], ["O", 0.2624, 0.7428, 0.2309], ["O", 0.8232, 0.5695, 0.3294], ["Sn", 0.2166, 0.9895, 0.5468], ["O", 0.4225, 0.3376, 0.3254], ["O", 0.5087, 0.1806, 0.7641], ["O", 0.5978, 0.6548, 0.7201], ["O", 0.8187, 0.123, 0.5364], ["O", 0.9161, 0.0288, 0.0459], ["O", 0.2699, 0.9423, 0.3903], ["Sc", 0.2923, 0.5899, 0.9057], ["O", 0.037, 0.8184, 0.2432], ["O", 0.319, 0.8854, 0.7723], ["O", 0.1384, 0.5023, 0.8533], ["O", 0.317, 0.5863, 0.4737], ["O", 0.855, 0.5913, 0.6242], ["Sc", 0.5712, 0.142, 0.9333], ["Sn", 0.8763, 0.659, 0.466], ["Sn", 0.9964, 0.5263, 0.7393], ["Sn", 0.7325, 0.0506, 0.4004], ["O", 0.8522, 0.8362, 0.4313], ["O", 0.0495, 0.6431, 0.4293], ["Sc", 0.6891, 0.3517, 0.0858], ["Sn", 0.1737, 0.2833, 0.6252], ["O", 0.2873, 0.6411, 0.7236], ["Sc", 0.9351, 0.0215, 0.6321], ["O", 0.7358, 0.3909, 0.5191], ["Sc", 0.4196, 0.0273, 0.7376], ["O", 0.0997, 0.0937, 0.2259], ["O", 0.4647, 0.7805, 0.5626], ["O", 0.7025, 0.3794, 0.2553], ["Sc", 0.605, 0.3817, 0.3908], ["Sn", 0.8643, 0.9541, 0.8836], ["O", 0.8867, 0.0569, 0.3094], ["Sc", 0.492, 0.172, 0.2468], ["O", 0.1489, 0.1041, 0.9786], ["O", 0.8984, 0.378, 0.7082], ["O", 0.9437, 0.3084, 0.3936], ["O", 0.1911, 0.2464, 0.4564], ["O", 0.0274, 0.5867, 0.1137], ["O", 0.5301, 0.4796, 0.5353], ["O", 0.8021, 0.7438, 0.1579], ["Sn", 0.0212, 0.173, 0.0828], ["O", 0.0451, 0.9586, 0.7786], ["O", 0.806, 0.5014, 0.1035], ["O", 0.3417, 0.3435, 0.6217], ["Sn", 0.4138, 0.8262, 0.1915], ["Sn", 0.8723, 0.8686, 0.2638], ["Sc", 0.5792, 0.8433, 0.9587], ["O", 0.7025, 0.6911, 0.9435], ["O", 0.2322, 0.0976, 0.6867], ["O", 0.4687, 0.9983, 0.2783], ["Sn", 0.4272, 0.7453, 0.7295], ["O", 0.0203, 0.1951, 0.6457], ["O", 0.2997, 0.9429, 0.1168], ["O", 0.184, 0.8238, 0.5974], ["Sn", 0.0731, 0.4533, 0.0011]]}, "run_times": ["r²SCAN and HSE06 on the channel's crystal in our DFT code (8 atoms): 26 s on 16 vCPUs (Intel Xeon).", "melt, quench and vibrations of the glass with PET-MAD, 6 runs (110 atoms): 2,367 to 4,949 s each on 4 vCPUs (AMD EPYC).", "r²SCAN relaxation of the glass in our DFT code, 6 runs (110 atoms): 185 to 1,303 s each on 16 vCPUs (AMD EPYC, Intel Xeon).", "levels of the glass in our DFT code, once with HSE06 and twice with dielectric-dependent PBE0, 6 runs (110 atoms): 324 to 819 s each on 16 vCPUs (AMD EPYC, Intel Xeon).", "melt and quench of the insulator on the channel with PET-MAD, 10 runs (225 atoms): 967 to 1,393 s each on 16 vCPUs (AMD EPYC).", "r²SCAN relaxation of the stack in our DFT code, 10 runs (225 atoms): 146 to 430 s each on 16 vCPUs (AMD EPYC, Intel Xeon)."]}